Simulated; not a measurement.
{"formula": "Rb2Be3Se4", "space_group": "Ibam", "property": "Bader charges", "method": {"name": "r²SCAN, with Bader's analysis of the density", "program": "our DFT code", "known_error": "In our tests on over 100 crystals, our DFT code's and VASP's mean charges of an element differed by 0.01 e in the median, and by about 0.3 e at most, in perchlorates, where our DFT code's match a calculation with all the electrons."}, "notes": ["A Bader charge is not an oxidation state: in a salt it's usually smaller, and in an alloy it also counts how the atoms share the space.", "Our own script averages the atoms' charges, and gives any maximum of the density on a bond between two like atoms of a non-metal or metalloid to those atoms.", "The remaining notes are on the crystal's structure and ground state.", "The gap in r²SCAN is typically 20 to 30% too narrow, by our tests."], "values": {"mean_charges_e": {"Rb": 0.81, "Be": 1.64, "Se": -1.63}, "mean_basin_volumes_Å3": {"Rb": 26.4, "Be": 2.4, "Se": 36.8}}, "structure": {"cell": {"a": 5.517, "b": 10.903, "c": 13.787}, "sites": [["Rb", "8j", 0.2331, 0.3779, 0], ["Be", "4a", 0, 0, 0.25], ["Be", "8g", 0, 0.2639, 0.25], ["Se", "16k", 0.2268, 0.1314, 0.1601]], "relaxed_in": "r²SCAN", "starting_structure": "a calculated one from the Open Quantum Materials Database"}, "ground_state": {"method": "r²SCAN", "program": "our DFT code", "energy_above_hull_meV_per_atom": 0, "magnetic_order": "none"}, "run_times": {"this_property": ["Our DFT code, r²SCAN single point with Bader charges (18 atoms, 135 k-points): 15 s on 16 vCPUs (Intel Xeon)."]}}